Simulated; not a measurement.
{"material": "amorphous SiO₂/largely crystalline HfO₂ with an oxide layer of 50% Ra and 50% Zr, at 10.9×10¹⁴ cations/cm²", "family": "thinner and thicker dipole layers between amorphous silica and largely crystalline hafnia", "design": {"dopant": "Ra", "codopant": "Zr", "share": 50, "cations": 12}, "added_cations_1e14_per_cm2": {"Ra": 5.44, "Zr": 5.44}, "method": "Learned potentials made this structure. NEP89 quenched the two films, and PET-MAD relaxed them, and then, with every mass set to 25 u, melted the middle of the stack at 5000 K, held it at 3200 K for 4.5 ps, cooled it to 1400 K in 9 ps and then to 100 K, and relaxed it. r²SCAN at 500 eV (PAW, Γ point, dipole correction) then relaxed it for up to 12 steps, towards 0.12 eV/Å. Atoms tagged 0 stayed where the potentials put them, and those tagged 2 moved as one body. The undoped stacks' and crystalline oxides' values were calculated beforehand in the DFT code, with the same PAW files. A threshold shift is the vacuum step of a blank, which is the same stack with a layer of HfO₂, less this stack's. The blank's layer has as many cations as this one. What HSE06 adds to the blank is taken from a blank with eight. No cell was tested for whether bonds still join the silica to the hafnia.", "check_against_measurements": "At this dose the method failed its check. With La, Al and Y, mean shifts from the blank were 0.37 V off, where predicting no shift gives 0.29, though the three came out in the measured order. From the stack with no layer, which wasn't the check's zero, they were 0.20 V off. The measured values were interpolated or scaled from other doses, and the other elements and quantities are unchecked at this one. No measured shift was compared for Ra. No measured shift was compared for Zr.", "limits": "There is no silicon channel, gate metal or fixed charge, and the layer was put at the interface by hand. The potentials have no explicit long-range electrostatics. PET-MAD's energies favour large dipoles more than r²SCAN's do, so it probably exaggerates differences between layers. The slab's free faces can set its gap. The melt's height is fixed by an assumed volume for each oxide, which the added thickness mostly repeats.", "note": "This is one small glass. Its step scatters from glass to glass by 0.6 to 1.2 V, depending on the layer, so only the mean of many is a prediction. A state's shares are as the DFT code divides it among the atoms, and another division would give other shares.", "zero_of_the_shifts": "The blank only adds HfO₂ to HfO₂, which should shift nothing, yet its vacuum step lies 0.41 ± 0.05 V from that of the stack with no layer, for an unknown cause. So the zero of these shifts is unsure by about that much, and those from the blank were mostly more negative than the measured ones.", "threshold_shift_of_all_cells_V": {"mean": -0.946, "standard_error": 0.072, "cells": 127, "mean_from_the_stack_with_no_layer": -0.534}, "r2SCAN": {"vacuum_step_hafnia_less_silica_eV": -0.602, "slab_gap_eV": 3.787, "highest_filled_state_shares": {"O": 0.94, "Si": 0.01, "Hf": 0.04, "Zr": 0.01, "Ra": 0.01}, "lowest_empty_state_shares": {"O": 0.57, "Si": 0.02, "Hf": 0.03, "Zr": 0.12, "Ra": 0.26}, "threshold_shift_V": -0.447, "largest_force_left_eV_per_angstrom": 0.102, "dopants": {"Ra": {"effective_coordination_number": 5.66, "oxygen_bond_angstrom": 2.827, "share_of_its_oxygens_on_Si": 0.33, "share_of_its_oxygens_on_Hf": 0.57}, "Zr": {"effective_coordination_number": 5.06, "oxygen_bond_angstrom": 2.074, "share_of_its_oxygens_on_Si": 0.48, "share_of_its_oxygens_on_Hf": 0.44}}, "Si_O_Si_bridges": 41, "oxygens_on_one_Si": 14, "O_O_bonds": 0}, "structure_from_the_learned_potentials": {"cell_angstrom": [10.5, 10.5, 31.0], "elements": "O O Si O O Si O O O O Si Si O Si O O Si Si Si O Si O O O Si Si O O O O Si Si O O O O Si O O O O O Si O Si Si O Si O O O O Si O O O O O O O O Si O Si Si Si O O Si O O O O O Hf O O O O O O Hf Hf Hf Hf O Hf Hf O O O O O O O Hf O Hf O O O O O O Hf O Hf Hf O O Hf O Hf O O O O O Hf Hf Hf O O Hf O O O Hf O O O Hf Hf O O Hf O O O O Hf Hf O O O O Zr Zr Ra O Zr O O O Ra Ra O Zr O Ra O O Ra Zr O O O Ra O O O O Zr O", "tags": "100111001101111001110010100101000110100000010100001100010110011111110101211221212111122111112222212112211222112221221111111122221112212212112222111111111111111111111111111111", "positions_angstrom": [[1.774, 4.243, 9.428], [4.109, 6.675, 7.3], [1.584, 4.051, 7.823], [0.322, 2.075, 10.994], [6.292, 6.001, 11.397], [0.646, 0.514, 11.155], [2.352, 7.379, 5.547], [8.678, 5.124, 7.44], [6.006, 1.717, 9.065], [8.487, 3.249, 9.433], [1.629, 8.667, 6.268], [6.891, 7.469, 11.724], [8.388, 7.574, 11.064], [1.595, 8.654, 9.482], [9.713, 10.246, 11.228], [1.655, 8.47, 7.894], [7.398, 9.168, 8.356], [2.944, 3.741, 10.434], [8.152, 10.412, 11.151], [10.476, 5.833, 15.707], [3.836, 0.393, 6.125], [2.869, 3.189, 7.355], [2.037, 6.904, 14.325], [0.127, 3.354, 7.659], [1.446, 5.502, 14.922], [7.943, 5.652, 6.076], [7.91, 9.407, 5.256], [0.365, 7.698, 9.958], [6.96, 10.434, 7.436], [3.475, 8.958, 12.594], [5.672, 6.67, 7.72], [6.789, 10.482, 5.815], [5.194, 10.15, 5.575], [1.366, 10.227, 9.905], [3.053, 8.239, 10.125], [5.534, 3.272, 6.482], [9.996, 7.13, 11.217], [0.074, 8.82, 5.78], [6.182, 8.06, 8.416], [6.534, 6.389, 6.389], [7.602, 4.289, 5.204], [2.514, 9.981, 5.873], [3.943, 3.288, 6.126], [4.403, 10.48, 10.372], [9.007, 8.393, 5.982], [4.127, 9.02, 11.094], [3.984, 0.674, 7.731], [2.973, 6.073, 6.294], [8.116, 2.613, 7.107], [3.692, 1.853, 5.371], [1.424, 0.203, 12.545], [3.597, 2.346, 9.904], [9.042, 3.619, 7.955], [3.614, 4.779, 5.472], [7.008, 1.477, 5.171], [4.055, 4.932, 10.516], [8.846, 6.849, 5.429], [2.303, 3.603, 11.899], [7.619, 0.78, 14.944], [8.65, 8.45, 7.58], [5.913, 5.393, 8.688], [4.463, 1.145, 9.223], [7.666, 1.506, 11.083], [9.595, 6.847, 16.66], [7.108, 2.524, 9.917], [5.636, 5.049, 10.274], [7.54, 10.168, 12.628], [6.294, 3.643, 10.702], [7.038, 2.917, 5.941], [7.601, 9.768, 9.813], [1.665, 5.462, 7.045], [5.64, 8.394, 11.214], [0.411, 6.005, 25.823], [6.751, 9.669, 21.399], [10.416, 2.855, 20.554], [8.051, 7.746, 23.814], [5.331, 0.751, 24.009], [1.124, 7.444, 20.542], [8.095, 2.495, 25.768], [4.112, 9.447, 22.142], [0.406, 2.505, 25.828], [5.233, 9.345, 20.06], [2.769, 7.861, 21.674], [10.183, 5.961, 19.973], [7.958, 9.15, 14.498], [0.404, 9.508, 25.829], [6.803, 4.246, 25.395], [7.776, 7.644, 21.542], [5.633, 6.712, 17.083], [6.855, 2.502, 21.373], [5.799, 9.774, 18.162], [6.655, 5.865, 21.446], [8.051, 4.244, 23.81], [8.095, 9.492, 25.774], [5.33, 4.251, 24.005], [1.553, 7.756, 25.4], [0.081, 0.753, 24.012], [3.051, 0.76, 21.664], [2.801, 7.762, 23.813], [4.685, 1.584, 16.336], [10.396, 2.548, 18.623], [8.051, 0.743, 23.816], [5.33, 7.754, 24.007], [9.291, 2.51, 22.216], [2.884, 4.18, 21.509], [0.078, 7.756, 24.013], [4.215, 2.502, 24.295], [6.802, 7.747, 25.398], [3.601, 4.233, 19.678], [10.372, 1.183, 16.477], [1.551, 0.756, 25.403], [8.1, 5.99, 25.769], [9.466, 2.5, 24.297], [3.854, 7.924, 20.001], [5.654, 2.499, 25.823], [2.847, 9.507, 25.773], [9.235, 0.754, 20.265], [1.73, 2.067, 20.849], [7.764, 4.278, 21.819], [0.004, 9.322, 20.484], [9.232, 0.908, 18.203], [0.878, 4.332, 13.932], [0.226, 7.89, 17.12], [7.86, 0.829, 21.77], [2.802, 4.254, 23.809], [2.852, 6.006, 25.764], [2.849, 2.509, 25.771], [9.468, 6.0, 24.296], [9.136, 6.059, 22.126], [0.42, 10.073, 18.631], [3.576, 6.005, 22.084], [9.464, 9.503, 24.3], [6.8, 0.746, 25.4], [6.312, 9.134, 15.687], [5.658, 6.0, 25.819], [4.219, 6.003, 24.291], [1.623, 9.743, 21.565], [0.08, 4.251, 24.011], [6.642, 7.78, 19.601], [3.943, 2.545, 22.192], [1.556, 4.254, 25.398], [4.214, 9.503, 24.298], [5.653, 9.499, 25.826], [2.801, 0.76, 23.816], [7.556, 1.905, 17.646], [0.169, 7.807, 12.505], [0.169, 3.787, 12.094], [0.373, 9.76, 16.347], [9.331, 3.488, 16.017], [8.867, 4.293, 20.126], [7.44, 1.876, 13.262], [4.05, 0.517, 19.959], [9.229, 9.467, 22.155], [10.003, 9.366, 14.575], [6.026, 4.914, 18.941], [2.732, 2.179, 18.15], [0.908, 4.564, 21.095], [6.31, 0.603, 16.645], [8.375, 7.488, 15.761], [2.597, 6.819, 17.918], [2.078, 9.663, 15.351], [9.043, 3.064, 13.21], [4.873, 6.663, 14.542], [1.533, 8.849, 13.519], [9.166, 7.813, 20.104], [8.664, 6.311, 17.894], [10.07, 5.505, 11.312], [3.405, 1.985, 13.888], [2.583, 4.878, 15.882], [8.454, 9.752, 17.263], [0.695, 5.395, 18.489], [7.072, 7.657, 13.322], [7.035, 8.063, 17.547], [5.853, 2.791, 13.595]]}, "structure_after_r2SCAN": {"cell_angstrom": [10.5, 10.5, 31.0], "elements": "O O Si O O Si O O O O Si Si O Si O O Si Si Si O Si O O O Si Si O O O O Si Si O O O O Si O O O O O Si O Si Si O Si O O O O Si O O O O O O O O Si O Si Si Si O O Si O O O O O Hf O O O O O O Hf Hf Hf Hf O Hf Hf O O O O O O O Hf O Hf O O O O O O Hf O Hf Hf O O Hf O Hf O O O O O Hf Hf Hf O O Hf O O O Hf O O O Hf Hf O O Hf O O O O Hf Hf O O O O Zr Zr Ra O Zr O O O Ra Ra O Zr O Ra O O Ra Zr O O O Ra O O O O Zr O", "tags": "100111001101111001110010100101000110100000010100001100010110011111110101211221212111122111112222212112211222112221221111111122221112212212112222111111111111111111111111111111", "positions_angstrom": [[1.793, 4.256, 9.418], [4.109, 6.675, 7.3], [1.584, 4.051, 7.823], [0.367, 2.13, 10.921], [6.316, 6.045, 11.386], [0.709, 0.574, 11.096], [2.352, 7.379, 5.547], [8.678, 5.124, 7.44], [6.001, 1.764, 9.035], [8.495, 3.262, 9.424], [1.629, 8.667, 6.268], [6.942, 7.491, 11.777], [8.416, 7.602, 11.06], [1.668, 8.687, 9.492], [9.787, 10.278, 11.048], [1.655, 8.47, 7.894], [7.398, 9.168, 8.356], [2.954, 3.743, 10.442], [8.228, 10.404, 11.102], [10.573, 5.907, 15.85], [3.836, 0.393, 6.125], [2.869, 3.189, 7.355], [2.039, 7.018, 14.4], [0.127, 3.354, 7.659], [1.476, 5.591, 14.96], [7.943, 5.652, 6.076], [7.91, 9.407, 5.256], [0.434, 7.766, 10.006], [6.96, 10.434, 7.436], [3.481, 9.01, 12.584], [5.672, 6.67, 7.72], [6.789, 10.482, 5.815], [5.194, 10.15, 5.575], [1.496, 10.274, 9.884], [3.136, 8.253, 10.099], [5.534, 3.272, 6.482], [10.028, 7.184, 11.238], [0.074, 8.82, 5.78], [6.182, 8.06, 8.416], [6.534, 6.389, 6.389], [7.602, 4.289, 5.204], [2.514, 9.981, 5.873], [3.943, 3.288, 6.126], [4.478, 10.481, 10.343], [9.007, 8.393, 5.982], [4.171, 9.048, 11.109], [3.984, 0.674, 7.731], [2.973, 6.073, 6.294], [8.116, 2.613, 7.107], [3.692, 1.853, 5.371], [1.408, 0.265, 12.521], [3.59, 2.349, 9.885], [9.042, 3.619, 7.955], [3.614, 4.779, 5.472], [7.008, 1.477, 5.171], [4.08, 4.918, 10.489], [8.846, 6.849, 5.429], [2.318, 3.627, 11.906], [7.758, 0.88, 14.891], [8.65, 8.45, 7.58], [5.913, 5.393, 8.688], [4.472, 1.16, 9.223], [7.684, 1.476, 11.01], [9.798, 7.018, 16.784], [7.113, 2.537, 9.904], [5.662, 5.068, 10.29], [7.706, 10.166, 12.61], [6.342, 3.668, 10.71], [7.038, 2.917, 5.941], [7.6, 9.744, 9.807], [1.665, 5.462, 7.045], [5.685, 8.438, 11.301], [0.464, 6.449, 25.798], [6.84, 10.093, 21.396], [10.5, 3.258, 20.486], [8.104, 8.19, 23.789], [5.384, 1.195, 23.984], [1.182, 7.859, 20.58], [8.148, 2.939, 25.744], [4.199, 9.891, 22.121], [0.458, 2.949, 25.803], [5.318, 9.77, 20.045], [2.85, 8.309, 21.63], [10.27, 6.377, 19.968], [8.112, 9.207, 14.544], [0.457, 9.952, 25.804], [6.856, 4.69, 25.371], [7.802, 8.033, 21.5], [5.847, 6.904, 17.169], [6.971, 2.922, 21.276], [5.998, 10.051, 18.161], [6.73, 6.236, 21.442], [8.104, 4.688, 23.786], [8.148, 9.935, 25.749], [5.383, 4.695, 23.981], [1.606, 8.2, 25.375], [0.133, 1.197, 23.987], [3.15, 1.212, 21.589], [2.854, 8.206, 23.788], [4.788, 1.734, 16.36], [10.427, 2.932, 18.547], [8.104, 1.187, 23.791], [5.383, 8.198, 23.983], [9.394, 2.912, 22.184], [2.973, 4.62, 21.44], [0.131, 8.2, 23.988], [4.268, 2.946, 24.27], [6.854, 8.19, 25.374], [3.727, 4.698, 19.639], [10.577, 1.441, 16.426], [1.604, 1.2, 25.378], [8.153, 6.434, 25.744], [9.519, 2.944, 24.272], [3.874, 8.434, 19.94], [5.707, 2.943, 25.798], [2.899, 9.951, 25.748], [9.316, 1.146, 20.199], [1.84, 2.496, 20.73], [7.863, 4.701, 21.798], [0.089, 9.721, 20.49], [9.375, 1.244, 18.138], [0.826, 4.493, 13.915], [0.44, 8.09, 17.148], [7.967, 1.241, 21.731], [2.855, 4.698, 23.785], [2.904, 6.45, 25.739], [2.902, 2.953, 25.747], [9.521, 6.444, 24.272], [9.208, 6.477, 22.109], [0.518, 10.414, 18.609], [3.628, 6.449, 22.067], [9.517, 9.947, 24.275], [6.853, 1.19, 25.375], [6.45, 9.267, 15.706], [5.711, 6.444, 25.795], [4.271, 6.447, 24.266], [1.72, 10.191, 21.527], [0.133, 4.695, 23.987], [6.707, 8.141, 19.687], [4.007, 2.988, 22.174], [1.609, 4.697, 25.373], [4.267, 9.947, 24.274], [5.706, 9.943, 25.802], [2.854, 1.204, 23.792], [7.645, 2.189, 17.554], [0.12, 7.86, 12.562], [0.192, 3.845, 12.072], [0.503, 9.978, 16.403], [9.273, 3.636, 15.733], [8.977, 4.696, 20.121], [7.462, 1.846, 13.166], [4.196, 0.968, 19.923], [9.334, 9.949, 22.148], [10.144, 9.516, 14.606], [6.329, 4.798, 18.815], [2.68, 2.665, 18.027], [0.986, 4.95, 21.107], [6.438, 0.798, 16.6], [8.576, 7.649, 15.853], [2.892, 6.918, 17.978], [2.18, 9.822, 15.309], [9.037, 3.124, 13.075], [4.826, 7.28, 14.667], [1.502, 8.95, 13.56], [9.228, 8.25, 20.103], [8.825, 6.621, 18.049], [10.11, 5.558, 11.265], [3.291, 2.116, 14.082], [2.621, 4.857, 15.829], [8.643, 10.027, 17.19], [0.818, 5.725, 18.558], [7.174, 7.687, 13.37], [7.176, 8.262, 17.645], [5.782, 2.559, 13.44]]}, "run_times": ["melt and quench of 2 cells with the learned potential PET-MAD, 64 runs (174 atoms): 2,303 to 6,166 s each on 4 vCPUs (AMD EPYC, Intel Xeon).", "r²SCAN relaxation, 127 runs (174 atoms): 258 to 2,136 s each on 16 vCPUs (AMD EPYC, Intel Xeon).", "HSE06 single point, 4 runs (174 atoms): 678 to 1,135 s each on 16 vCPUs (AMD EPYC)."]}